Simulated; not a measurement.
{"subject": "Segregation of Cl to the coincidence interface of Cu(111) with Mo(110)", "series": ["Guests at the coincidence interface of Cu(111) with Mo(110), in which the guest changes", "Cl at the interfaces of Cu (fcc), in which the other material or the faces that meet changes"], "method": "Plane-wave PAW r²SCAN, at a cutoff of 450 eV, with no spin–orbit coupling, zero-point energy or entropy. The periodic cell has 184 sites and one guest for every 1.11 nm² of the interface, 8.8 Å from its images. Its size is fixed, and its second interface, whose atoms are held, is 12.6 Å away across the Cu. The learned potential PET-MAD proposed forms at the interface from 72 starts. r²SCAN relaxed 8 of those forms, mostly the likeliest to be lowest. The perfect crystal, in a cell of 108 sites, was searched likewise. The starts had the guest both on sites and in holes, and an atom that it replaces goes to the perfect crystal. A guest beside a vacancy wasn't tried, and a large one may lie lower there. Nor was it tried on the sites of the Mo or inside that, where it may lie lower. Relaxations ran to 0.015 eV/Å, looser than the program's default, on 3 k-points with a Gaussian smearing of 0.25 eV. Each energy is a single point on 24 k-points, at a smearing of 0.15 eV, with a search for lower electronic states, extrapolated to no smearing. In those the program solves a few k-points and interpolates to the rest, which isn't its default, and the search's trials take a coarser mesh. The other cells' meshes are about as dense. The other methods are such single points on r²SCAN's lowest structures, scaled to their own volume of Cu: PBEsol (390 eV, lengths × 0.9964) and RPBE (390 eV, lengths × 1.0269). Neighbours are an element's atoms up to 1.25 times as far as its nearest. A segregation energy is a form's energy less that of the guest's lowest form in the perfect crystal, so a negative one means that the interface binds it. Whether the guest would dissolve or precipitate isn't tested.", "known_errors": "In our tests on 6 cases at interfaces, twice the area moved the lowest segregation energy by 0.04 eV on average (8% of the mean size, and at most 0.11 eV), and the change in the work of separation by 0.07 eV on average (8% of the mean size, and at most 0.18 eV). Harder searches on other potentials found a form over 0.05 eV lower, in the bulk or at the interface, in none of 20 random cases, and on the faces in 4 of 20. None of those tests had a compound wire or SiO2. ", "lab_check": "Too few measurements could be compared to pass or fail our segregation energies at interfaces. Against the only one, a loosely measured enthalpy at Al's interface with Al₂O₃, r²SCAN bound the guest too weakly, by 57% of the measured size.", "clean_interface": {"method": "r²SCAN", "surface_cells_of_wire_and_partner": [10, 8], "angle_between_their_shortest_lattice_vectors_deg": 5.3, "wire_strain_percent": 0, "partner_principal_strains_percent": [0.3, -1.7], "wire_thickness_A": 12.6, "partner_thickness_A": 9.0, "wire_atoms_in_a_full_layer": 20, "wire_atoms_added_at_the_interface": 0, "wires_outer_layers": [{"atoms": 20, "spacing_from_the_partners_first_layer_A": 2.26}], "pairs_across_the_interface": {"Cu-Mo": {"shortest_A": 2.63, "within_3.43_A": {"pairs_per_nm2": 54.2, "mean_A": 2.83}}}, "work_of_separation_J_m2": 3.59, "work_of_parting_one_layer_within_the_wire_J_m2": 3.09, "found_by": "learned potentials' searches over translations and the number of the wire's atoms, with the lowest forms relaxed in r²SCAN. The orientation and termination were chosen, and the interface was kept sharp."}, "in_the_perfect_crystal": [{"form": "in place of Cu", "r²SCAN": {"site_without_the_guest": {"neighbours": "12 Cu at a mean 2.53 Å", "Voronoi_volume_A3": 11.4}, "guest_to_neighbours_A": {"Cu": [2.61, 2.61, 2.61, 2.61, 2.61, 2.61, 2.61, 2.61, 2.61, 2.61, 2.61, 2.62]}, "guest_Voronoi_volume_A3": 12.6, "largest_move_of_the_host_A": 0.09, "guest_Bader_charge_e": -0.61}}], "at_the_interface": [{"form": "in place of Cu, 1.2 Å from the plane", "such_places_per_nm2": 3.61, "r²SCAN": {"site_without_the_guest": {"neighbours": "9 Cu at a mean 2.52 Å and 2 Mo at a mean 2.67 Å", "Voronoi_volume_A3": 12.2}, "guest_off_that_site_A": 0.33, "guest_to_neighbours_A": {"Cu": [2.44, 2.46, 2.61, 2.67, 2.76, 2.81, 2.82, 2.87, 2.87], "Mo": [2.45, 2.45]}, "guest_Voronoi_volume_A3": 13.4, "largest_move_of_the_host_A": 0.17, "guest_Bader_charge_e": -0.68, "segregation_energy_eV": -0.46}}, {"form": "in place of Cu, 1.2 Å from the plane", "such_places_per_nm2": 3.61, "r²SCAN": {"site_without_the_guest": {"neighbours": "9 Cu at a mean 2.53 Å and 2 Mo at a mean 2.66 Å", "Voronoi_volume_A3": 12.2}, "guest_off_that_site_A": 0.32, "guest_to_neighbours_A": {"Mo": [2.44, 2.46], "Cu": [2.45, 2.46, 2.57, 2.7, 2.74, 2.78, 2.83, 2.85, 2.92]}, "guest_Voronoi_volume_A3": 13.3, "largest_move_of_the_host_A": 0.14, "guest_Bader_charge_e": -0.68, "segregation_energy_eV": -0.46}}, {"form": "in place of Cu, 1.1 Å from the plane", "such_places_per_nm2": 3.61, "r²SCAN": {"site_without_the_guest": {"neighbours": "9 Cu at a mean 2.54 Å and 3 Mo at a mean 2.79 Å", "Voronoi_volume_A3": 12.4}, "guest_off_that_site_A": 0.46, "guest_to_neighbours_A": {"Mo": [2.38, 2.47, 2.7], "Cu": [2.4, 2.63, 2.71, 2.73, 2.79, 2.82, 2.9, 2.95]}, "guest_Voronoi_volume_A3": 13.6, "largest_move_of_the_host_A": 0.15, "guest_Bader_charge_e": -0.69, "segregation_energy_eV": -0.4}}, {"form": "in place of Cu, 1.1 Å from the plane", "such_places_per_nm2": 3.61, "r²SCAN": {"site_without_the_guest": {"neighbours": "9 Cu at a mean 2.54 Å and 3 Mo at a mean 2.81 Å", "Voronoi_volume_A3": 12.4}, "guest_off_that_site_A": 0.54, "guest_to_neighbours_A": {"Mo": [2.38, 2.46, 2.63], "Cu": [2.4, 2.58, 2.73, 2.78, 2.8, 2.85, 2.95]}, "guest_Voronoi_volume_A3": 13.8, "largest_move_of_the_host_A": 0.14, "guest_Bader_charge_e": -0.69, "segregation_energy_eV": -0.39}}, {"form": "in place of Cu, 1.1 Å from the plane", "such_places_per_nm2": 1.81, "r²SCAN": {"site_without_the_guest": {"neighbours": "9 Cu at a mean 2.55 Å and 3 Mo at a mean 2.76 Å", "Voronoi_volume_A3": 12.5}, "guest_off_that_site_A": 0.47, "guest_to_neighbours_A": {"Mo": [2.38, 2.52, 2.53], "Cu": [2.56, 2.57, 2.71, 2.72, 2.8, 2.81, 2.95, 2.96, 3.19]}, "guest_Voronoi_volume_A3": 13.8, "largest_move_of_the_host_A": 0.14, "guest_Bader_charge_e": -0.69, "segregation_energy_eV": -0.39}}, {"form": "in place of Cu, 1.1 Å from the plane (the roomiest site)", "such_places_per_nm2": 1.81, "r²SCAN": {"site_without_the_guest": {"neighbours": "9 Cu at a mean 2.55 Å and 3 Mo at a mean 2.77 Å", "Voronoi_volume_A3": 12.5}, "guest_off_that_site_A": 0.52, "guest_to_neighbours_A": {"Mo": [2.38, 2.5, 2.51], "Cu": [2.57, 2.58, 2.72, 2.73, 2.8, 2.81, 2.94, 3.14, 3.15]}, "guest_Voronoi_volume_A3": 13.9, "largest_move_of_the_host_A": 0.13, "guest_Bader_charge_e": -0.7, "segregation_energy_eV": -0.38}}, {"form": "in place of Cu, 3.2 Å from the plane (the tightest site)", "such_places_per_nm2": 3.61, "r²SCAN": {"site_without_the_guest": {"neighbours": "12 Cu at a mean 2.53 Å", "Voronoi_volume_A3": 11.4}, "guest_to_neighbours_A": {"Cu": [2.5, 2.53, 2.56, 2.58, 2.58, 2.61, 2.67, 2.67, 2.67, 2.68, 2.68, 2.74]}, "guest_Voronoi_volume_A3": 12.7, "largest_move_of_the_host_A": 0.18, "guest_Bader_charge_e": -0.61, "segregation_energy_eV": -0.07}}], "lowest_form": {"segregation_energy_eV": {"r²SCAN": -0.46, "PBEsol": -0.52, "RPBE": -0.52}, "agreement": "The methods agree on the sign. In r²SCAN, PBEsol and RPBE the interface binds the guest. They span 0.06 eV, or 12% of the largest."}, "cohesion": {"method": "The cell is parted between its two materials by 13 Å of vacuum, with a dipole correction, and relaxed. The change in the work of separation is the guest's energy on the faces less that in its lowest form at the interface (Rice and Wang's measure), so a positive one strengthens it and a negative one embrittles it. This is ideal brittle parting, with no plasticity, and it matters only as far as the guest gathers there. r²SCAN relaxed 5 of the potential's forms on the faces. The two materials stay joined at the cell's second interface.", "lab_check": "This sort missed its lab check, of the sign of a guest's effect on adhesion. With the guest in the lowest form that counted on either face, r²SCAN (in some cases r²SCAN+rVV10) had the right sign in 12 of 13 cases where it lowers a measured adhesion, and in 6 of 11 where it raises one (3 of 11 before we found values on oxides' faces unsound, and stopped counting them). With the guest kept on the wire's face those were 9 of 13 and 9 of 11. Most of the measurements are loose, and a bare face can be far more reactive than a real one.", "doubts": ["Some of these results are doubtful; see the notes after them."], "with_the_guest_on_the_face_of_the_wire": {"form": "added, 1.9 Å beyond the outermost plane of the face of Cu", "r²SCAN": {"guest_to_neighbours_A": {"Cu": [2.36, 2.36, 2.36]}, "largest_move_of_the_host_A": 0.09, "guest_Bader_charge_e": -0.55, "change_in_work_function_eV": 0.07, "segregation_energy_eV": -3.82}, "change_in_work_of_separation_eV_per_guest": {"r²SCAN": -3.36, "PBEsol": -3.07, "RPBE": -2.92}, "at_this_coverage": {"r²SCAN": {"J_m2": -0.49, "percent_of_the_clean_work": -13.5}}, "agreement": "The methods agree on the sign. In r²SCAN, PBEsol and RPBE it lowers the work of this parting, which isn't the easiest. They span 0.44 eV, or 13% of the largest."}, "with_the_guest_on_the_face_of_the_other_material": {"form": "added, 2.0 Å beyond the outermost plane of the face of Mo", "r²SCAN": {"guest_to_neighbours_A": {"Mo": [2.49, 2.58, 2.59]}, "largest_move_of_the_host_A": 0.09, "guest_Bader_charge_e": -0.64, "change_in_work_function_eV": -0.05, "segregation_energy_eV": -4.7}, "change_in_work_of_separation_eV_per_guest": {"r²SCAN": -4.24, "PBEsol": -4.06, "RPBE": -3.85}, "at_this_coverage": {"r²SCAN": {"J_m2": -0.61, "percent_of_the_clean_work": -17.1}}, "agreement": "The methods agree on the sign. In r²SCAN, PBEsol and RPBE it lowers the work of separation of the interface. They span 0.39 eV, or 9% of the largest."}, "notes_on_the_results": {"doubts": ["The clean Cu parts more easily within itself, so this isn't where the joint would break, and its own atoms may also gain by staying on the other face."]}}, "structure": {"about": "The lowest form at the interface, relaxed in r²SCAN, in Å, from the guest outwards. The interface is normal to z.", "cell": [[0.0, 8.758, 0.0], [-12.641, 0.0, 0.0], [0.0, 0.836, 21.565]], "atoms": "Cl 0.00 0.00 0.00; Cu 1.23 2.08 -0.31; Mo 0.85 -1.06 2.04; Mo -0.73 1.17 2.03; Cu -1.30 -2.07 -0.32; Cu 2.59 -0.24 -0.23; Cu -2.64 0.29 -0.23; Cu 1.28 -2.43 -0.28; Cu -1.38 2.43 -0.31; Cu 1.23 0.67 -2.44; Cu -1.35 0.78 -2.41; Cu -0.04 -1.51 -2.44; Mo -2.35 -1.12 2.06; Mo 2.46 1.20 2.04; Cu -2.59 -1.38 -2.32; Cu 2.46 -1.54 -2.37; Cu -0.05 2.90 -2.39; Mo -0.75 -3.26 2.00; Mo 0.86 3.36 1.99; Cu 3.77 1.99 -0.25; Cu -3.84 -1.88 -0.20; Cu -0.05 4.37 -0.31; Mo -0.73 -1.05 4.23; Cu 3.71 0.66 -2.37; Cu 2.46 2.84 -2.38; Mo 0.84 1.16 4.22; Cu 3.79 -2.39 -0.25; Mo 2.43 -3.19 2.00; Mo -2.32 3.29 2.01; Cu -1.32 -3.62 -2.35; Mo -3.91 1.08 2.03; Cu 1.21 -3.71 -2.39; Cu -3.87 0.82 -2.32; Mo 4.02 -1.01 2.00; Cu -2.61 3.00 -2.34; Cu -3.87 2.50 -0.20; Cu -0.07 1.44 -4.44; Cu -1.34 -0.73 -4.42; Cu 1.19 -0.77 -4.46; Cu -2.59 -4.08 -0.21; Cu 2.51 4.14 -0.23; Mo -2.32 1.12 4.23; Mo 2.43 -1.02 4.22; Cu 5.05 -0.07 -0.30; Cu -5.14 0.23 -0.24; Cu 2.46 1.42 -4.48; Cu -2.63 1.49 -4.41; Cu -0.07 -2.96 -4.46; Mo 0.84 -3.22 4.23; Mo -0.74 3.33 4.23; Mo -3.91 -3.30 2.03; Mo 4.02 3.37 1.99; Cu 4.97 -1.50 -2.37; Cu -3.87 -3.56 -2.31; Cu 3.71 -3.72 -2.37; Cu -5.13 -1.40 -2.33; Mo -2.32 -3.27 4.24; Cu 3.71 -0.77 -4.45; Mo -3.90 -1.08 4.24; Cu 1.19 3.61 -4.46; Cu -2.61 -2.90 -4.38; Cu -1.34 3.65 -4.41; Cu 2.45 -2.96 -4.46; Cu -3.88 -0.70 -4.38; Mo 2.42 3.37 4.22; Mo 4.00 1.17 4.22; Mo -5.49 -1.09 2.01; Mo 5.60 1.14 1.99; Cu 4.96 2.88 -2.37; Cu -5.14 2.99 -2.33; Cu -0.10 -0.02 -6.50; Mo 0.85 -1.02 6.46; Cu -5.12 -4.15 -0.24; Mo -0.74 1.15 6.47; Cu 5.03 4.30 -0.31; Cu 6.28 -2.11 -0.30; Mo -3.90 3.30 4.24; Mo 4.01 -3.22 4.22; Cu 6.26 2.28 -0.30; Mo -5.48 3.30 2.01; Cu 6.23 0.75 -2.36; Mo 5.58 -3.24 1.99; Cu 4.97 1.44 -4.43; Cu 3.71 3.61 -4.45; Cu -3.88 3.68 -4.38; Cu -5.14 1.48 -4.39; Mo -2.32 -1.07 6.47; Cu -1.37 -2.19 -6.47; Cu 1.17 2.15 -6.52; Cu -1.37 2.19 -6.47; Cu 2.44 -0.05 -6.53; Cu -2.63 0.01 -6.45; Cu 1.17 -2.23 -6.52; Mo 2.43 1.18 6.45; Mo -5.48 1.12 4.23; Mo 5.58 -1.05 4.22; Mo -0.73 -3.23 6.47; Cu 4.97 -2.94 -4.43; Mo 0.84 3.36 6.46; Cu -5.14 -2.90 -4.38; Cu 6.23 -3.63 -2.35; Mo 2.43 -3.20 6.46; Mo -2.31 3.31 6.48; Mo -3.90 1.11 6.47; Mo -5.48 -3.26 4.23; Cu 6.23 -0.73 -4.41; Mo 4.01 -1.02 6.46; Mo 5.58 3.33 4.23; Cu 3.71 2.15 -6.52; Cu 3.70 -2.23 -6.52; Cu -3.89 -2.17 -6.45; Cu -3.89 2.21 -6.45; Cu -0.10 -4.41 -6.50; Cu 4.97 -0.02 -6.49; Cu -2.63 -4.36 -6.45; Mo -3.90 -3.27 6.47; Cu -5.14 0.02 -6.45; Cu 2.44 -4.43 -6.53; Mo 4.01 3.36 6.46; Cu 6.23 3.65 -4.41; Mo -5.48 -1.07 6.47; Mo 5.59 1.15 6.47; Cu -1.39 0.74 -8.52; Cu -0.12 -1.51 -8.54; Cu 1.16 0.64 -8.58; Mo -0.74 -1.04 8.69; Mo 0.84 1.19 8.67; Cu -0.12 2.87 -8.55; Cu -2.65 -1.41 -8.52; Mo 2.42 -0.98 8.65; Mo -2.32 1.11 8.69; Cu 2.43 -1.57 -8.59; Mo -5.48 3.31 6.47; Mo 5.59 -3.23 6.47; Cu 6.24 -2.19 -6.46; Cu 6.24 2.19 -6.46; Mo 0.84 -3.19 8.67; Cu 4.97 -4.40 -6.49; Cu -5.14 -4.36 -6.45; Mo -0.74 3.34 8.69; Cu 3.70 0.64 -8.57; Cu 2.43 2.81 -8.59; Cu -1.39 -3.64 -8.52; Cu -2.64 2.97 -8.52; Cu -3.89 0.79 -8.53; Cu 1.16 -3.74 -8.58; Mo -2.32 -3.27 8.69; Mo -3.90 -1.10 8.68; Mo 2.42 3.40 8.65; Mo 4.00 1.19 8.67; Cu 4.98 -1.51 -8.54; Cu -3.89 -3.59 -8.53; Cu -5.14 -1.41 -8.52; Cu 3.70 -3.74 -8.58; Mo -3.90 3.28 8.68; Mo 4.00 -3.19 8.67; Cu 4.98 2.87 -8.54; Mo -5.48 1.11 8.69; Cu -5.14 2.97 -8.52; Mo 5.58 -1.04 8.69; Cu 6.25 0.74 -8.52; Cu -0.12 1.33 -10.59; Cu -1.37 -0.70 -10.57; Cu 1.14 -1.00 -10.66; Mo -5.48 -3.27 8.69; Mo 5.58 3.34 8.69; Cu 2.42 1.14 -10.69; Cu -0.12 -3.05 -10.59; Cu -2.62 1.61 -10.62; Cu 6.25 -3.64 -8.52; Cu 1.14 3.38 -10.66; Cu -1.37 3.67 -10.57; Cu -2.62 -2.77 -10.62; Cu 3.70 -1.00 -10.66; Cu -3.90 -0.53 -10.65; Cu 2.42 -3.24 -10.69; Cu 4.96 1.33 -10.59; Cu 3.70 3.38 -10.66; Cu -5.17 1.61 -10.62; Cu -3.90 3.85 -10.65; Cu 4.96 -3.05 -10.59; Cu -5.17 -2.77 -10.62; Cu 6.21 -0.70 -10.57; Cu 6.21 3.67 -10.57"}, "run_times": ["relaxations with the learned potential PET-MAD, which propose the guest's sites, 3 runs (108 to 184 atoms): 149 to 386 s each on 16 vCPUs (AMD EPYC, Intel Xeon).", "r²SCAN relaxation, 4 runs (108 to 109 atoms): 95 to 320 s each on 8 vCPUs (AMD EPYC).", "r²SCAN single point, with a search for lower electronic states, in the DFT code, 2 runs (108 to 184 atoms): 354 to 1,579 s each on 16 vCPUs (AMD EPYC).", "r²SCAN single point, with a search for lower electronic states, in the DFT code (108 atoms): 31 s on one H200.", "PBEsol stresses of the perfect crystal, for its lattice, in the DFT code (1 atoms): 4 s on 16 vCPUs (AMD EPYC).", "PBEsol single point, with a search for lower electronic states, in the DFT code, 2 runs (108 atoms): 428 to 451 s each on 8 vCPUs (AMD EPYC).", "RPBE stresses of the perfect crystal, for its lattice, in the DFT code (1 atoms): 5 s on 16 vCPUs (AMD EPYC).", "RPBE single point, with a search for lower electronic states, in the DFT code, 2 runs (108 atoms): 426 to 662 s each on 8 vCPUs (AMD EPYC).", "r²SCAN relaxation, 11 runs (184 to 185 atoms): 268 to 1,116 s each on 16 vCPUs (AMD EPYC, Intel Xeon, Intel Xeon 6975P-C).", "r²SCAN single point, with a search for lower electronic states, in the DFT code, 11 runs (184 to 185 atoms): 54 to 96 s each on one H100.", "PBEsol single point, with a search for lower electronic states, in the DFT code, 6 runs (184 to 185 atoms): 26 to 36 s each on one H100.", "RPBE single point, with a search for lower electronic states, in the DFT code, 6 runs (184 to 185 atoms): 28 to 44 s each on one H100.", "r²SCAN relaxation, 7 runs (184 to 185 atoms): 15 to 26 s each on one H100."]}